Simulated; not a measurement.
{"series": "HCHO* → CH2* + O* on Mo(110)", "what_changes": "the layer that covers the face", "about": "These values are gathered from the members' own records, and the series may have further members that aren't given here. A pair of members is compared in the methods that have both. The methods disagree on it if two put it in opposite orders, each by more than any stated margin, and it's otherwise too close to tell if one is within that margin. Signs are counted likewise. A percentage is null where the mean size is within the margin. Agreement between methods doesn't show that they're right.", "quantities": [{"quantity": "the top above the free molecule, in eV", "methods_and_checks": ["Plane-wave PAW DFT. rev-vdW-DF2 made the structures and vibrations, from starts that learned potentials proposed, and r²SCAN+rVV10, optB88-vdW and RPBE are single points on those structures. optB88-vdW is close kin to rev-vdW-DF2, so their agreement shows little. RPBE has no dispersion, so it binds large fragments too weakly, to the slab and to each other. A star marks what is adsorbed. Energies are electronic, with no zero-point energy unless they say so. PET-MAD ran with D3 dispersion. A covered cell keeps its whole layer, and no barrier to getting through that is counted. Against 15 barriers of small molecules on Ru, Rh, Ir and NiAl, derived from measurements (three are those of functionals that match molecular beams, one of them RPBE), the mean absolute error was 0.41 eV (46% of the mean size) in rev-vdW-DF2, 0.50 (55%) in r²SCAN+rVV10, 0.35 (39%) in optB88-vdW and 0.16 (18%) in RPBE. On average rev-vdW-DF2 put the 7 from the gas 0.56 eV (77%) too low, the 5 splittings on the surface 0.29 eV (31%) too low and the 3 recombinations 0.28 eV (22%) too high. In rev-vdW-DF2, 29 differences between them of over 0.2 eV (0.87 on average) were 58% off, and 86% had the right sign. So rev-vdW-DF2 missed our pass mark (0.2 eV and 25%, with differences under 50% off and 85% right in sign). RPBE met it. Trends between faces are barely tested. No measured case had a halogen, a precursor or a large ligand, or was on Mo or a silicide. That check is of clean faces. Among spectators only two values were checked, water's binding among O on Ru and CO's barrier to burning among O on Rh (with 0.44 of a layer, against the measured 0.5), and the mean absolute error was 0.18 eV (20% of the mean size) in rev-vdW-DF2, 0.33 (37%) in r²SCAN+rVV10, 0.18 (21%) in optB88-vdW and 0.27 (30%) in RPBE. These are too few for a pass."], "members": [{"member": "none", "rev-vdW-DF2": -1.98, "r²SCAN+rVV10": -2.21, "optB88-vdW": -1.94, "RPBE": -1.14}, {"member": "PhMe*, 2 in the cell, or 1.1 a nm² (PhMe is toluene, C7H8)", "note": "Its own record lists doubts.", "rev-vdW-DF2": -2.0, "r²SCAN+rVV10": -2.24, "optB88-vdW": -1.97}, {"member": "C6H6*, 3 in the cell, or 1.7 a nm² (C6H6 is benzene, C6H6)", "note": "Its own record lists doubts.", "rev-vdW-DF2": -1.96, "r²SCAN+rVV10": -2.18, "optB88-vdW": -1.91, "RPBE": -0.9}, {"member": "PhEt*, 3 in the cell, or 1.7 a nm² (PhEt is ethylbenzene, C8H10)", "note": "Its own record lists doubts.", "rev-vdW-DF2": -1.93, "r²SCAN+rVV10": -2.19, "optB88-vdW": -1.9, "RPBE": -0.81}, {"member": "CH2CHCHCH2*, 2 in the cell, or 1.8 a nm²", "note": "Its own record lists doubts. ", "rev-vdW-DF2": -1.98, "r²SCAN+rVV10": -2.22, "optB88-vdW": -1.94, "RPBE": -1.09}, {"member": "(Cp)*, 4 in the cell, or 2.3 a nm² (Cp is cyclopentadienyl, C5H5)", "note": "Its own record lists doubts.", "rev-vdW-DF2": -1.92, "r²SCAN+rVV10": -2.12, "optB88-vdW": -1.89, "RPBE": -0.83}, {"member": "(EtCp)*, 4 in the cell, or 2.3 a nm² (EtCp is ethylcyclopentadienyl, C7H9)", "note": "Its own record lists doubts.", "rev-vdW-DF2": -1.88, "r²SCAN+rVV10": -2.13, "optB88-vdW": -1.85, "RPBE": -0.71}, {"member": "acac*, 4 in the cell, or 2.3 a nm² (acac is acetylacetonate, C5H7O2)", "note": "Its own record lists doubts. ", "rev-vdW-DF2": -1.5, "r²SCAN+rVV10": -1.93, "optB88-vdW": -1.29, "RPBE": -0.22}, {"member": "CH2CHCH2*, 3 in the cell, or 2.7 a nm²", "note": "Its own record lists doubts.", "rev-vdW-DF2": -1.76, "r²SCAN+rVV10": -2.02, "optB88-vdW": -1.75, "RPBE": -0.77}, {"member": "(CH3)3CN*, 5 in the cell, or 2.9 a nm²", "note": "Its own record lists doubts.", "rev-vdW-DF2": -1.72, "r²SCAN+rVV10": -1.93, "optB88-vdW": -1.68, "RPBE": -0.59}, {"member": "PF3*, 4 in the cell, or 3.6 a nm²", "note": "Its own record lists doubts.", "rev-vdW-DF2": -2.0, "r²SCAN+rVV10": -2.17, "optB88-vdW": -1.99, "RPBE": -1.19}, {"member": "N(CH3)2*, 5 in the cell, or 4.5 a nm²", "note": "Its own record lists doubts. ", "r²SCAN+rVV10": -1.32, "optB88-vdW": -1.17, "RPBE": 0.06}, {"member": "Br*, 7 in the cell, or 6.2 a nm²", "note": "Its own record lists doubts.", "rev-vdW-DF2": -1.4, "r²SCAN+rVV10": -1.65, "optB88-vdW": -1.42, "RPBE": -0.36}, {"member": "I*, 7 in the cell, or 6.2 a nm²", "note": "Its own record lists doubts.", "rev-vdW-DF2": -1.04, "r²SCAN+rVV10": -1.24, "optB88-vdW": -1.05, "RPBE": 0.11}, {"member": "Cl*, 10 in the cell, or 8.9 a nm²", "note": "Its own record lists doubts. ", "rev-vdW-DF2": -0.16, "r²SCAN+rVV10": -0.37, "optB88-vdW": -0.1, "RPBE": 1.18}, {"member": "F*, 12 in the cell, or 10.7 a nm²", "note": "Its own record lists doubts. ", "rev-vdW-DF2": -1.6, "r²SCAN+rVV10": -1.76, "optB88-vdW": -1.56, "RPBE": -0.75}, {"member": "O*, 12 in the cell, or 10.7 a nm²", "note": "Its own record lists doubts. ", "r²SCAN+rVV10": -1.31, "optB88-vdW": -1.08, "RPBE": -0.16}, {"member": "CO*, 14 in the cell, or 12.5 a nm²", "note": "Its own record lists doubts.", "rev-vdW-DF2": -0.08, "r²SCAN+rVV10": -0.54, "optB88-vdW": 0.15, "RPBE": 1.71}]}]}